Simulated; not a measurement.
{"formula": "MgFeF6", "space_group": "P-1", "property": "relaxed structure and formation energy", "method": {"name": "r²SCAN+U (U = 2.5 eV on Fe)", "program": "dft", "known_error": "On oxides and halides with a U in our tests, it missed measured formation enthalpies by 0.03 eV per atom and volumes by 1% on average. Its competing phases and elements may have used any of our builds. Put on one zero, their energies agreed within 0.13 meV per atom in nine of ten, but about one magnetic run in fifty ended in another state."}, "notes": ["A learned potential took the relaxation's first steps, and DFT finished it. No distortion of lower symmetry was looked for, except any that an order of spins or orbitals brings, so the crystal may be unstable against one.", "The hull is built from a list of measured and predicted phases of these elements, in the same method. Most of those were relaxed by a learned potential and then loosely by DFT, which in a few left the potential's cell as it was.", "The energies of the metals with a U, and of O₂, F₂ and Cl₂, each have a shift that is fitted to measured formation enthalpies.", "In our tests on fluorides of Cr and Co, the method favoured the metal's higher valence by about 0.2 eV per metal atom, which bears on the energy above the hull.", "A label such as F1 counts that element's sites, in the structure's order.", "The formation energy is relative to hcp Mg, Fe's fitted energy and F₂'s fitted energy.", "Its gap is called direct or indirect in the zone of the magnetic cell, which is twice as large as the crystal's primitive cell and folds its bands.", "In our tests on five chlorides and bromides, the gap in r²SCAN with a U was up to 1.5 eV too narrow. We have tested no fluoride, whose gap may be several eV too narrow.", "r²SCAN+U can choose the wrong magnetic order, or give one to a crystal that really has none.", "With a U, an order of the d orbitals can distort a crystal far more than it really does."], "caution": "Some of these results are doubtful; see the notes after them.", "values": {"formation_energy_eV_per_atom": -2.739, "energy_above_hull_meV_per_atom": 23, "band_gap_eV": 0.72, "gap_is_direct": false, "least_direct_gap_eV": 0.74, "density_g_per_cm3": 3.36, "volume_Å3_per_atom": 11.99, "magnetic_order": "antiferromagnetic", "kind_of_order_is_decided_in_this_method": true, "net_moment_μB_per_formula_unit": 0.0, "dimensions_of_bonding": 3, "is_polar": false, "nearest_neighbours_Å": {"Fe–F": 1.8, "Mg–F": 1.92}, "neighbours": {"Mg": "6 F (2 at 1.92 and 4 at 2.03 Å) [MgF₆ octahedron]", "Fe": "6 F (4 at 1.80 and 2 at 1.92 Å) [FeF₆ octahedron]", "F1": "1 Fe at 1.80 Å and 1 Mg at 2.03 Å", "F2": "1 Mg at 1.92 Å and 1 Fe at 1.92 Å", "F3": "1 Fe at 1.80 Å and 1 Mg at 2.03 Å"}, "shortest_distances_of_other_pairs_Å": {"Mg–Fe": 3.62}, "lowest_mixture_of_other_formulas": [{"formula": "FeF3", "space_group": "R-3c", "share_of_atoms": 0.5, "formation_energy_eV_per_atom": -2.638, "structure_is_from": "the Materials Project"}, {"formula": "MgF2", "space_group": "P4_2/mnm", "share_of_atoms": 0.375, "formation_energy_eV_per_atom": -3.849, "structure_is_from": "the Materials Project"}, {"formula": "F2", "share_of_atoms": 0.125}], "energy_above_that_mixture_meV_per_atom": 23}, "structure": {"cell": {"a": 4.94, "b": 4.984, "c": 5.225, "alpha": 63.48, "beta": 62.36, "gamma": 61.61}, "sites": [["Mg", "1a", 0, 0, 0], ["Fe", "1h", 0.5, 0.5, 0.5], ["F", "2i", 0.1473, 0.3828, 0.7374], ["F", "2i", 0.2539, 0.862, 0.2518], ["F", "2i", 0.3889, 0.7343, 0.7356]], "relaxed_in": "r²SCAN+U (U = 2.5 eV on Fe)", "before_relaxation": {"source": "a calculated one from the Materials Project", "space_group": "R-3", "cell": {"a": 5.276, "c": 13.439}, "sites": [["Mg", "3a", 0, 0, 0], ["Fe", "3b", 0, 0, 0.5], ["F", "18f", 0.0127, 0.4195, 0.2477]]}}, "notes_on_the_results": {"notes": ["The crystal's relaxation began in space group R-3 with 8 atoms in the primitive cell, and didn't keep that symmetry.", "Through its 6 F, Mg shares corners with 6 Fe. Through its 6 F, Fe shares corners with 6 Mg.", "No other structure of this formula was found to lie lower.", "Occupations of the d shells' natural orbitals, out of 1 for each spin, with U = 2.5 eV on Fe: Fe, majority 0.99 × 4, 0.59 and minority 0.31, 0.27, 0.15, 0.14, 0.13.", "The electrons with a U may settle in several states, and this is the lowest that a search found in this cell. The orbitals with a U have less symmetry than the starting structure, and the atoms were free to follow."]}, "run_times": {"relaxation_and_ground_state": ["r²SCAN+U single point, 3 runs (8 atoms, spin-polarised): from 17 s (98 k-points) to 17 s (100 k-points) on 4 vCPUs (AMD EPYC), summing to 51 s.", "r²SCAN+U single point (16 atoms, 108 k-points, spin-polarised, light settings): 18 s on 16 vCPUs (AMD EPYC).", "r²SCAN+U search for the lowest filling of the orbitals, 4 runs (spin-polarised, light settings): from 9 s (16 atoms, 18 k-points) to 2.5 min (8 atoms, 3×3×3 k-mesh) on 4 vCPUs (AMD EPYC), summing to 3.6 min.", "r²SCAN+U single point, 23 runs: from 11 s (8 atoms, 5×5×5 k-mesh, light settings) to 31 s (8 atoms, 6×6×6 k-mesh, spin-polarised, light settings) on 4 vCPUs (AMD EPYC), summing to 7.3 min.", "r²SCAN+U single point, 11 runs (spin-polarised): from 7 s (16 atoms, 75 k-points, light settings) to 23 s (16 atoms, 108 k-points, light settings) on 16 vCPUs, summing to 2.5 min.", "r²SCAN+U relaxation (8 atoms, 7×7×7 k-mesh, spin-polarised, 7 steps): 47 s on 16 vCPUs (AMD EPYC).", "r²SCAN+U relaxation (8 atoms, 100 k-points, spin-polarised, 7 steps): 27 s on 4 vCPUs (AMD EPYC).", "r²SCAN+U relaxation, 4 runs (8 atoms, spin-polarised): from 15 s (5×5×5 k-mesh, 5 steps) to 76 s (6×6×6 k-mesh, 25 steps) on 16 vCPUs (AMD EPYC), summing to 2.2 min.", "r²SCAN+U single point with band energies, 2 runs (16 atoms, 224 k-points, spin-polarised): 19 s (bands at 45 k-points) and 34 s (bands at 356 k-points) on 16 vCPUs (AMD EPYC).", "Together these used 2.6 vCPU-hours."]}}